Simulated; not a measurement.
{"formula": "PbFeP2O7", "space_group": "P2_1/c", "property": "lattice thermal conductivity", "of": {"temperature_K": 300}, "method": {"name": "the phonons' Boltzmann equation with three-phonon, four-phonon and isotope scattering but none by spins, and wave-like tunnelling between branches, on forces from r²SCAN+U", "program": "The DFT code, phono3py 4.13 and FourPhonon 1.3, with our own scripts for the force constants", "known_error": "In our test of r²SCAN near 300 K on 44 crystals that are bonded in three dimensions, it lay typically 13% above single crystals' measured values and 50% above polycrystals', and one in ten was off by a factor of 2. None of those was a metal or a magnet, or held hydrogen."}, "notes": ["The crystal is taken as perfectly ordered, and any mixing of its elements on one kind of site, as in a solid solution, would usually lower the conductivity, and greatly if their masses differ widely.", "The conductivity is a mean over directions, for the perfect lattice as it is at 0 K, whether or not that survives to this temperature.", "The force constants were fitted to the forces in 70 randomly displaced supercells, with Born charges found by perturbation theory with PBEsol+U, on the crystal as relaxed in that, with a U of 3.5 eV on Fe.", "The forces are those of the antiferromagnetic state that was calculated, at 0 K. Heat that the spins carry is left out, and so is their scattering of phonons. That scattering would lower the lattice's part, above all where the spins are disordered. In our test at 300 K, MnF₂, MnO and MnTe, and NiO and Fe₂O₃ with a U, came out at 0.7 to 1.4 times their measured conductivities, but Cr₂O₃ at 3.4 times.", "The strongest bonds set the cubic forces' share, which says little of a loosely held atom.", "The carriers' medians are weighted by the heat that each mode carries, and that of the free path needn't be the product of the other two. These medians follow whichever modes still carry the heat, so more scattering can raise them.", "Branches are counted from the lowest at each wavevector.", "The phonons' mesh has 105 wavevectors, and a listed mode's share of the heat is that of all its equivalent wavevectors together. The modes nearest Γ also stand for the longer waves that the mesh misses, so their shares, and those of the lowest frequencies, depend on the mesh.", "Tunnelling between branches is in the conductivity, and is left out of the shares of the heat and of the medians.", "The heat capacity and the diffusivity too are the vibrations' alone.", "Wavevectors q are in the reciprocal axes of the conventional cell.", "The vibrations are calculated without spin–orbit coupling, which can shift them with such heavy atoms.", "The remaining notes are on the crystal's structure and ground state.", "In our tests on oxides, the gap in r²SCAN with a U missed measured ones by 0.5 eV on average, and was about as often too wide as too narrow.", "With spin–orbit coupling a gap in r²SCAN+U is usually too narrow, so it needn't be nearer the real one than the gap without.", "r²SCAN+U can choose the wrong magnetic order, or give one to a crystal that really has none."], "caution": "The crystal's structure or ground state is in some doubt; see the notes after the results.", "values": {"conductivity_W_per_m_K": 1.2, "conductivity_by_axis_W_per_m_K": {"a": 1.1, "b": 1.4, "c": 0.98}, "principal_conductivities_W_per_m_K": [0.92, 1.2, 1.4], "isotopically_pure_conductivity_W_per_m_K": 1.2, "conductivity_in_100_nm_grains_W_per_m_K": 1.0, "conductivity_by_axis_within_one_100_nm_grain_W_per_m_K": {"a": 0.93, "b": 1.3, "c": 0.86}, "frequency_below_which_heat_is_carried_in_100_nm_grains_cm-1": {"50%": 46, "90%": 233}, "percent_of_heat_by_the_lowest_three_branches_in_100_nm_grains": 44, "lattice_thermal_diffusivity_mm2_per_s": 0.56, "isochoric_heat_capacity_MJ_per_m3_K": 2.14, "heat_carriers": {"median_free_path_nm": 13, "median_speed_km_per_s": 1.9, "median_lifetime_ps": 6.0, "percent_of_heat_capacity_that_carries_half_the_heat": 0.55}, "frequency_below_which_heat_is_carried_cm-1": {"50%": 40, "90%": 210}, "percent_of_heat_by_frequency_cm-1": {"0 to 50": 63, "50 to 100": 13, "100 to 150": 9, "150 to 200": 5, "200 to 250": 3, "250 to 300": 2, "300 to 350": 1, "over 350": 4}, "percent_of_heat_by_branch": {"1": 25, "2": 22, "3": 4, "4": 9, "5": 3, "6": 1, "7 to 132": 36}, "modes_that_carry_the_most_heat": [{"branch": 1, "at": "q = (0, 0, 1/3)", "equivalent_wavevectors": 2, "frequency_cm-1": 21, "speed_km_per_s": 2.4, "lifetime_ps": 25, "percent_of_heat": 4.6}, {"branch": 2, "at": "q = (0, 1/5, 0)", "equivalent_wavevectors": 2, "frequency_cm-1": 23, "speed_km_per_s": 2.7, "lifetime_ps": 20, "percent_of_heat": 4.2}, {"branch": 2, "at": "q = (0, 0, 1/3)", "equivalent_wavevectors": 2, "frequency_cm-1": 22, "speed_km_per_s": 2.6, "lifetime_ps": 18, "percent_of_heat": 4.1}, {"branch": 1, "at": "q = (0, 1/5, 0)", "equivalent_wavevectors": 2, "frequency_cm-1": 18, "speed_km_per_s": 2.1, "lifetime_ps": 31, "percent_of_heat": 4.1}, {"branch": 4, "at": "q = (0, 0, 1/3)", "equivalent_wavevectors": 2, "frequency_cm-1": 36, "speed_km_per_s": 3.2, "lifetime_ps": 9.6, "percent_of_heat": 3.3}, {"branch": 1, "at": "q = (1/7, 1/5, −1/3)", "equivalent_wavevectors": 4, "frequency_cm-1": 29, "speed_km_per_s": 1.8, "lifetime_ps": 16, "percent_of_heat": 3.0}, {"branch": 2, "at": "q = (1/7, 0, 0)", "equivalent_wavevectors": 2, "frequency_cm-1": 28, "speed_km_per_s": 2.5, "lifetime_ps": 14, "percent_of_heat": 3.0}, {"branch": 1, "at": "q = (1/7, 0, −1/3)", "equivalent_wavevectors": 2, "frequency_cm-1": 23, "speed_km_per_s": 2.3, "lifetime_ps": 15, "percent_of_heat": 2.8}], "heat_capacity_weighted_anharmonic_linewidth_percent_of_frequency": 3.2, "cubic_forces_at_classical_thermal_displacements_percent_of_harmonic": 13, "four_phonon_percent_of_heat_carrying_phonons_scattering": 13, "tunnelling_percent_of_conductivity": 33}, "structure": {"cell": {"a": 5.405, "b": 8.323, "c": 13.858, "beta": 112.07}, "sites": [["Pb", "4e", 0.0654, 0.1745, 0.2788], ["Fe", "4e", 0.4272, 0.1488, 0.6059], ["P", "4e", 0.2013, 0.6997, 0.0176], ["P", "4e", 0.413, 0.5384, 0.6629], ["O", "4e", 0.0688, 0.1708, 0.4747], ["O", "4e", 0.2015, 0.6855, 0.908], ["O", "4e", 0.2809, 0.6157, 0.5489], ["O", "4e", 0.2875, 0.0637, 0.7997], ["O", "4e", 0.2908, 0.621, 0.7331], ["O", "4e", 0.3335, 0.1376, 0.1509], ["O", "4e", 0.4203, 0.5968, 0.0963]], "relaxed_in": "r²SCAN+U (U = 2.5 eV on Fe)", "starting_structure": "a calculated one from the Materials Project"}, "ground_state": {"method": "r²SCAN+U", "program": "dft", "energy_above_hull_meV_per_atom": 0, "magnetic_order": "antiferromagnetic"}, "notes_on_the_results": {"notes": ["The direction of the lowest principal value lies 26° from c.", "The conductivity would be 13% higher without four-phonon scattering, and unchanged in the relaxation-time approximation.", "Our own correction for the longest sound waves, which phono3py's mesh samples poorly, gives 13% of the conductivity.", "The grains' walls are taken to scatter every phonon. The conductivity in grains includes 0.39 W/(m K) of tunnelling, which was calculated again with the walls' scattering added to the modes' widths. The values by axis within one grain include tunnelling.", "Tunnelling isn't calculated again for the mean values without four-phonon scattering and with one isotope of each element, but is held at 0.39 W/(m K).", "By the fitted force constants, the lowest optical mode at Γ is 39 cm⁻¹, with 88% of its kinetic energy on Pb; and the lowest mode of the waves that double the cell, at q = (0, 0, 1/2), is 29 cm⁻¹, moving the atoms mostly along b, with 64% of its kinetic energy on Pb and 18% on O. Under 40 cm⁻¹ the fit can be off by tens of cm⁻¹, and can hide a weak instability. A mode can be low because its atoms are heavy, so these shares needn't show which atom is held most loosely.", "A separate calculation of its harmonic spectrum, by frozen waves, found no imaginary mode at its own wavevectors.", "The remaining notes are on the crystal's structure and ground state.", "The ground state's band edges weren't searched for again with spin–orbit coupling, so its gap with that may be too wide."]}, "run_times": {"this_property": ["Drawing of randomly displaced supercells: 7 s on 4 vCPUs (AMD EPYC).", "r²SCAN+U single point, 74 runs (spin-polarised): from 48 s (176 atoms, 2 k-points) to 18 min (176 atoms, 3 k-points) on 16 vCPUs, summing to 3.9 h.", "PBEsol+U single point, 3 runs (44 atoms, spin-polarised): from 26 s to 54 s (both of those: 24 k-points) on 16 vCPUs, summing to 2.0 min.", "PBEsol+U search for the lowest filling of the orbitals (44 atoms, 6 k-points, spin-polarised, light settings): 3.1 min on 4 vCPUs (Intel Xeon).", "PBEsol+U relaxation (44 atoms, 24 k-points, spin-polarised, 9 steps): 1.7 min on 16 vCPUs (Intel Xeon).", "PBEsol+U single point with band energies, 2 runs (44 atoms, 72 k-points, spin-polarised): 2.6 min (bands at 50 k-points) and 2.6 min (bands at 19 k-points) on 16 vCPUs (Intel Xeon).", "PBEsol+U DFPT permittivity and Born charges with their ground state (44 atoms, 24 k-points, 64-point k-mesh for the field's response in a reduced basis, spin-polarised): 8.7 min on 16 vCPUs (AMD EPYC).", "phono3py and FourPhonon, phonon Boltzmann transport with three-phonon scattering and randomly sampled four-phonon processes, after a fit of force constants to given forces (44 atoms, 105 three-phonon q-points): 19 min on 16 vCPUs (AMD EPYC).", "Together these used 73 vCPU-hours."]}}